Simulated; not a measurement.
{"formula": "Bi2Se3", "space_group": "P2_1/m", "property": "effective masses", "method": {"name": "r²SCAN+rVV10 without spin–orbit coupling or phonons, as the bare bands' conductivity masses, averaged over each edge's carriers at 300 K", "program": "The DFT code and BoltzTraP2 26.3.1"}, "notes": ["A carrier's mass is the harmonic mean over directions.", "The distance to the next band is the least at one k-point, among the states within 0.1 eV of the edge.", "Spin–orbit coupling on its heavy atoms can change the masses markedly.", "Coordinates of k are in the reciprocal axes of the conventional cell.", "The remaining notes are on the crystal's structure and ground state.", "Without spin–orbit coupling, the gap in r²SCAN+rVV10 of a compound of Pb, Bi or Po can be far wider than the real one, as it is in PbTe and Bi₂Te₃.", "With spin–orbit coupling a gap in r²SCAN+rVV10 is usually too narrow, so it needn't be nearer the real one than the gap without."], "caution": "Some of these results are doubtful; see the notes after them.", "values": {"electron_mass_mₑ": 0.22, "electron_masses_by_direction_mₑ": {"along b": 0.13, "at 2° from c": 0.22, "at 2° from the normal to the bc plane": 0.73}, "electron_density_of_states_mass_mₑ": 0.41, "effective_density_of_conduction_states_at_300_K_per_cm3": 6.5e+18, "conduction_bottom_at": "near k = (0.2, 0, 0.41)", "distance_to_the_next_conduction_band_eV": 0.36, "hole_mass_mₑ": 0.77, "hole_masses_by_direction_mₑ": {"at 2° from c": 0.47, "along b": 1.0, "at 2° from the normal to the bc plane": 1.3}, "hole_density_of_states_mass_mₑ": 2.2, "effective_density_of_valence_states_at_300_K_per_cm3": 8.1e+19, "valence_top_at": "near k = (0.06, 0.05, −0.17)", "distance_to_the_next_valence_band_eV": 0.0}, "measured": ["Measured on Bi2Se3 (trigonal, R-3m): electron mass 0.15 m_e (density-of-states).", "Measured on Bi2Se3 (rhombohedral tetradymite type, R-3m): electron mass 0.19 m_e (in the basal plane, ARPES).", "Measured on Bi2Se3 (R-3m): electron mass 0.155 m_e.", "Measured on Bi2Se3 (rhombohedral tetradymite-type, R-3m): electron mass 0.124 m_e (single crystal, in the basal plane, temperature dependence of Shubnikov-de Haas oscillation amplitude).", "Measured on Bi2Se3 (R-3m): hole mass 0.25 m_e (density-of-states, from transport).", "Measured on Bi2Se3 (R-3m): hole mass 0.24 m_e (in the basal plane, magneto-transport).", "Measured on Bi2Se3 (R-3m): hole mass 0.25 m_e (cyclotron mass, B perpendicular to c).", "Measured on Bi2Se3 (R-3m): hole mass 0.12 m_e."], "structure": {"cell": {"a": 7.2, "b": 4.139, "c": 10.261, "beta": 88.39}, "sites": [["Bi", "2e", 0.0953, 0.25, 0.1455], ["Bi", "2e", 0.747, 0.25, 0.5175], ["Se", "2e", 0.0756, 0.25, 0.6666], ["Se", "2e", 0.4246, 0.25, 0.329], ["Se", "2e", 0.752, 0.25, 0.0148]], "relaxed_in": "r²SCAN+rVV10", "starting_structure": "a calculated one from the Alexandria database"}, "ground_state": {"method": "r²SCAN+rVV10", "program": "dft", "energy_above_hull_meV_per_atom": 13, "magnetic_order": "none"}, "notes_on_the_results": {"notes": ["The remaining notes are on the crystal's structure and ground state.", "The crystal lies 13 meV per atom above another structure of this formula, a measured one (COD 9011965) in space group R-3m."], "on_the_method": {"known_error": "Spin–orbit coupling takes much of this crystal's gap, so these masses can be far off, which our tests don't cover."}}, "run_times": {"this_property": ["r²SCAN+rVV10 single point with band energies, 6 runs (10 atoms, 36 k-points): from 11 s (bands at 52 k-points) to 19 s (bands at 320 k-points) on 16 vCPUs (AMD EPYC), summing to 90 s.", "r²SCAN+rVV10 single point with band energies (10 atoms, 36 k-points, bands at 2 k-points): 7 s on 4 vCPUs (AMD EPYC).", "BoltzTraP2, band interpolation and Boltzmann transport (10 atoms, 5 bands, 788 irreducible k-points): 36 s on 4 vCPUs (AMD EPYC).", "Together these used 27 vCPU-minutes."]}}